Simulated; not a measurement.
{"formula": "Ca0.492La0.508", "space_group": "Fm-3m", "property": "random alloy", "of": {"alloy": "Ca1-xLax", "x": 0.508}, "method": {"name": "r²SCAN on a special quasirandom cell of 63 atoms, at 0 K and without the entropy of mixing", "program": "The DFT code, and icet 4.0 for the arrangement", "known_error": "In our tests on eight alloys of two metals, the mixing energy missed the measured or fitted one by 17 meV per atom on average, and by 48 in Cu–Au."}, "notes": ["Neither end member was found to have moments, and the cell was calculated without spin.", "The distances are means over each shared site's 12 nearest atoms.", "The formation energy is relative to double hcp La and fcc Ca."], "caution": "Some of these results are doubtful; see the notes after them.", "structure": {"cell": {"a": 5.431}, "sites": [[{"Ca": 0.492, "La": 0.508}, "4a", 0, 0, 0]], "relaxed_in": "r²SCAN", "starting_structure": "one between the relaxed Ca and La, both begun in the structure of Ca, which is a measured one from the Crystallography Open Database"}, "values": {"mixing_energy_meV_per_atom": 67.8, "interaction_parameter_eV_per_shared_site": 0.271, "formation_energy_eV_per_atom": 0.074, "density_g_per_cm3": 3.74, "volume_Å3_per_atom": 40.03, "volume_above_vegards_law_percent": 0.3, "mean_nearest_neighbour_distances_Å": {"Ca–Ca": 3.85, "Ca–La": 3.9, "La–La": 3.74}}, "ground_state": {"method": "r²SCAN", "program": "dft", "energy_above_hull_meV_per_atom": 74}, "notes_on_the_results": {"notes": ["By a learned potential, La would distort in this structure and gain 35 meV per atom. Its energy and volume leave that out, while the alloy's cell was free to distort, so the mixing energy may be too low, and the departure from Vegard's law may be the distortion's.", "Among measured and predicted phases the hull is of La in its lowest form and Ca in its lowest form, and lies 6 meV per atom below the end members in this structure, from which the mixing energy is taken.", "The mixing energy takes the end members on the cell's own k-points, and would be 67.5 meV per atom with them on their usual meshes. In our tests on small cells of metals, the k-points left errors of up to 4 meV per atom in the mixing energy.", "The structure is the supercell's average, in Ca's symmetry, and the atoms lie up to 0.38 Å from its sites. A learned potential took the relaxation's first steps, and DFT finished it."]}, "run_times": {"this_property": ["r²SCAN single point (1 atom, 6×6×6 k-mesh, spin-polarised): 5 s on 4 vCPUs (AMD EPYC).", "r²SCAN relaxation, 3 runs (1 atom): from 7 s to 10 s (both of those: 13×13×13 k-mesh, spin-polarised, 2 steps) on 4 vCPUs (AMD EPYC), summing to 24 s.", "r²SCAN single point with band energies (1 atom, 1,024 k-points, bands at 177 k-points): 5 s on 4 vCPUs (AMD EPYC).", "The learned potential PET-MAD, first guess at the structure, which DFT may not use (1 atom): 13 s on 4 vCPUs (AMD EPYC).", "r²SCAN single point, 6 runs (1 atom): from 4 s (11×11×11 k-mesh, light settings) to 31 s (3,024 k-points) on 4 vCPUs (AMD EPYC), summing to 81 s.", "r²SCAN single point (63 atoms, 48 k-points): 6.3 min on 16 vCPUs (AMD EPYC).", "r²SCAN relaxation, 5 runs (1 atom): from 4 s (1,024 k-points, 2 steps) to 13 s (8×8×8 k-mesh, spin-polarised, 8 steps) on 4 vCPUs (AMD EPYC), summing to 45 s.", "r²SCAN relaxation (63 atoms, 3×3×3 k-mesh, 7 steps): 12 min on 16 vCPUs (AMD EPYC).", "r²SCAN single point with band energies (1 atom, 11×11×11 k-mesh, bands at 182 k-points): 5 s on 4 vCPUs (AMD EPYC).", "The learned potential PET-MAD, relaxations of the shaken end members, with the choice of their supercell (63 atoms): 2.7 min on 4 vCPUs (AMD EPYC).", "icet and the learned potential PET-MAD, search for a special quasirandom structure, and its relaxation to start DFT from (63 atoms): 29 s on 4 vCPUs (AMD EPYC).", "Together these used 5.2 vCPU-hours.", "Its runs, timed or not, include those on its pure end members."]}}